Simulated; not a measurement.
{"formula": "CH3CeO7S", "space_group": "P4_1", "property": "orbital make-up of the electronic states", "method": {"name": "r²SCAN+U (U = 1 eV on Ce), with Löwdin's projections of the states", "program": "dft", "known_error": "We haven't tested it with a U on an f shell, and without a U another choice of orbitals often changes a share by 10 to 60% of itself, and typically moves a centre by 0.1 eV, or by 0.3 for an early metal's d and 0.7 for a metal's p."}, "notes": ["The DFT code projects the states on free atoms' orbitals, made orthogonal by Löwdin's method, and our own script averages over energy, so counts and shares are approximate.", "A shell's centre is the mean energy of the middle 80% of its filled states, over all its element's atoms, and its marks are the means around their 10% and 90% points. Its count includes its share of the bonds, so a formally empty shell has one too.", "Energies are from the valence-band top, and states are counted down to −12 eV. A shell may have gaps between its marks, so its centre is a mean and needn't be a level. Weight in a distant band can pull a mark far out, and the centre too.", "The U lowers the filled states of the shell that it acts on and raises the empty ones, so these figures depend on its size.", "The shares of the highest filled and the lowest empty state are means over any states that are degenerate with them. Those within 0.3 eV can differ, since a flatter band nearby can outweigh that state.", "Most metals' empty p shells aren't projected on, so their neighbours' counts and shares take in part of that weight.", "The d shell of Ce is wide enough to take in part of the neighbours' states, so its weight in the filled states can be too high.", "These states are calculated without spin–orbit coupling, which would split Ce 4f.", "The remaining notes are on the crystal's structure and ground state.", "In our tests on UO₂, CeO₂ and CeF₃, the gap in r²SCAN+U was about 1 to 3 eV too narrow (against the measured gaps in Chen and Kaltsoyannis, J. Phys. Chem. C 126, 11426, 2022; Lukens et al., Chemical Science, 2023; and Itoh et al., Journal of Luminescence, 2009).", "r²SCAN+U can choose the wrong magnetic order, or give one to a crystal that really has none."], "caution": "Some of these results are doubtful; see the notes after them.", "structure": {"cell": {"a": 6.985, "c": 11.774}, "sites": [["Ce", "4a", 0.1102, 0.3598, 0], ["H", "4a", 0.0103, 0.8438, 0.0417], ["H", "4a", 0.1744, 0.5956, 0.2265], ["H", "4a", 0.3747, 0.5378, 0.1812], ["C", "4a", 0.0967, 0.8501, 0.9641], ["S", "4a", 0.2498, 0.3865, 0.6913], ["O", "4a", 0.012, 0.8532, 0.6761], ["O", "4a", 0.1305, 0.4618, 0.5989], ["O", "4a", 0.1293, 0.3404, 0.7905], ["O", "4a", 0.1409, 0.6972, 0.9144], ["O", "4a", 0.211, 0.6545, 0.4011], ["O", "4a", 0.2429, 0.5628, 0.1575], ["O", "4a", 0.3939, 0.5345, 0.723]], "relaxed_in": "r²SCAN+U (U = 1 eV on Ce)", "starting_structure": "a measured one from the Crystallography Open Database"}, "values": {"filled_shells": {"Ce 5d": {"electrons_per_atom": 1.0, "centre_eV": -5.96, "lower_mark_eV": -9.5, "upper_mark_eV": -3.1}, "Ce 4f": {"electrons_per_atom": 1.1, "centre_eV": -0.18, "lower_mark_eV": -3.1, "upper_mark_eV": 0.0}, "H 1s": {"electrons_per_atom": 0.5, "centre_eV": -8.2, "lower_mark_eV": -10.9, "upper_mark_eV": -3.1}, "C 2p": {"electrons_per_atom": 1.9, "centre_eV": -7.9, "lower_mark_eV": -10.9, "upper_mark_eV": -5.8}, "S 3p": {"electrons_per_atom": 1.2, "centre_eV": -8.12, "lower_mark_eV": -8.7, "upper_mark_eV": -6.1}, "O 2p": {"electrons_per_atom": 4.8, "centre_eV": -4.99, "lower_mark_eV": -8.8, "upper_mark_eV": -2.6}}, "shares_within_0.3_eV_of_the_valence_band_top_percent": {"Ce 4f": 98, "O 2p": 2}, "shares_within_0.3_eV_of_the_conduction_band_bottom_percent": {"Ce 4f": 97, "O 2p": 1, "Ce 5d": 1}, "shares_of_the_highest_filled_state_percent": {"Ce 4f": 97, "O 2p": 2}, "shares_of_the_lowest_empty_state_percent": {"Ce 4f": 97, "C 2p": 1, "O 2p": 1, "Ce 5d": 1}, "other_spins_edge_below_the_valence_band_top_eV": 2.12, "other_spins_edge_above_the_conduction_band_bottom_eV": 0.74, "top_and_bottom_have_opposite_spins": false}, "ground_state": {"method": "r²SCAN+U", "program": "dft", "energy_above_hull_meV_per_atom": 42, "magnetic_order": "ferromagnetic", "kind_of_order_is_decided_in_this_method": false}, "notes_on_the_results": {"notes": ["What a shell has below the lowest energy that is counted, as in the 2s bands of N, O and F, is left out, so its count can be short. That limit may run through a band here, so the marks and centres of H 1s and C 2p may depend on it.", "The remaining notes are on the crystal's structure and ground state.", "The magnetic order is undecided, since the lowest states are too close to rank with confidence.", "The electrons with a U may settle in several states, and this is the lowest that a search found in this cell."]}, "run_times": {"this_property": ["r²SCAN+U single point with density of states (52 atoms, 48 k-points, 320-point k-mesh for the density of states, spin-polarised): 5.4 min on 16 vCPUs (AMD EPYC)."]}}